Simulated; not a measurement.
{"pair": "Ni–Ta", "atomic_numbers": [28, 73], "series": ["Short-range repulsion between Ni and another atom", "Short-range repulsion between Ta and another atom"], "about": "The energy of two neutral atoms as they're pushed together, over that of the separate atoms in the same method. It sets how an ion scatters and slows in plasma etching, sputtering and implantation. Each value is that of the lowest electronic state found with the nuclei at rest. A real collision can be too fast to stay in that state, and can eject electrons, and in a solid the neighbours change the last few eV.", "method": "All-electron calculations in PySCF, spin-unrestricted, with scalar relativity (spin-free X2C), Gaussian nuclei, density fitting and no spin–orbit coupling. The basis is Dyall's uncontracted all-electron triple-zeta one, to which we added even-tempered diffuse functions, and d and f functions in its gaps. It has no counterpoise correction. Of the functionals, r²SCAN is the main one, and only ωB97M-V has a term for dispersion.", "search": "At each distance r²SCAN searched the spins and the numbers of filled σ, π, δ and φ orbitals, in the like double-zeta basis, with real orbitals and the symmetry C2v. It moved one electron at a time, tried the neighbouring distances' configurations and orbitals, and tried opposite spins on the two atoms. The other methods ranked up to twelve of its configurations within 2 eV of its lowest, in that basis. Its own lowest few and each of theirs were then run in the triple-zeta basis, where each method gives its lowest. They all start from r²SCAN's orbitals, so they can miss a state that it puts higher or lacks, as where Hartree–Fock would part the two spins further, or slide into another of the same symmetry. No solution's stability was tested, so one may be a saddle point, and too high. For each free atom, up to eight within 2 eV were run in every method. A d-block atom was also run from every high-spin filling of its s and d orbitals, and of their hybrids. Under about 100 eV, Hartree–Fock then made a like search of its own for the pair, and gives the lower of its two results. MP2 and CCSD(T) weren't run on that search's states.", "correlated_methods": "CCSD(T) is unrestricted MP2 in the triple-zeta basis, plus the difference between CCSD(T) and MP2 in the double-zeta one, without its highest empty orbitals. For the pair it's the lowest over the configurations that are lowest in r²SCAN, ωB97M-V or MP2. A run with an amplitude over 0.6 has broken down, and isn't counted, for the pair or for an atom. CCSD(T) also needs the same Hartree–Fock determinant in both bases. So under 100 eV it isn't given where a jump in the difference between their MP2 correlation energies suggests otherwise, as at about 0.2% of points. MP2 and CCSD(T) correlate the outer 35 of the 101 electrons, and are given only at distances where a gap still lies between those and the rest. In MP2 tests of four heavy pairs that freeze shallow shells, that raised the repulsion by up to 4% at 20 to 110 eV, and by up to 16% at a few eV.", "formulas": "ZBL, Kr–C and Molière aren't calculations of this pair. They're the general screened Coulomb formulas that simulators of sputtering and implantation use, with the last two on Firsov's screening length, as in SDTrimSP's manual (Mutzke et al., report IPP 2019-02).", "numerical_checks": "A sample of 89 pairs was searched again, about twice as widely. Atoms with open d shells are the hardest to search, and there is one such atom in 39 of those pairs, and two in 14. Of the sample's 1845 distances, the second search was over 0.05 eV lower at 5 (at worst by 0.08 eV, for Mg–La at 2.2 Å, or 4% of its energy of 2.11 eV), and the first at 4 (at worst by 0.12 eV, for Br–Zr at 2 Å, or 7.1% of its energy of -1.67 eV). At 24 test geometries of 12 pairs, a much finer grid, exact integrals on the same density, and dropping fewer nearly dependent functions each moved r²SCAN's repulsion by at most 0.004 eV, and at most 0.7%.", "lab_check": "This sort of pair hasn't been checked against measurements, which we have only for pairs of noble gases. Pairs of noble gases missed our check against 26 curves of 14 pairs, which were fitted to the scattering of fast beams between 1954 and 1974, and mostly come from one review (Leonas, Sov. Phys. Usp. 15, 266 (1973)). At the middles of those curves, from 0.4 to 78 eV, r²SCAN's closest approach is off by a mean 5.4% (the mark was 5%, the signed mean is +3.7% and the worst 13%), CCSD(T)'s by 5.4% and the ZBL formula's by 9.7%. In its changes between pairs, of a mean 0.61 Å, r²SCAN is off by 21% (the mark was a third), with the right sign in 219 of the 222 over 0.1 Å.", "doubts": ["All the methods lack spin–orbit coupling, which is strong in Ta. In rough tests of six pairs with W, Pt, Pb or Bi (smeared r²SCAN without spin, in the double-zeta basis), it raised the repulsion by 8 to 48% at 2 to 5 eV, and moved it by up to 5% near 35 eV, and by at most 0.6% over 200 eV. So the last few eV are probably too low, and the free atom's spin needn't be the real one's.", "Some of these results are doubtful; see the notes after them."], "free_atoms_in_r²SCAN": {"Ni": {"spin": 2, "highest_filled_level_eV": -5.01}, "Ta": {"spin": 3, "highest_filled_level_eV": -4.72}}, "energies_eV": [{"distance_Å": 0.35, "r²SCAN": 7308.4, "LDA": 7292.2, "PBE0": 7304.2, "ωB97M-V": 7308.8, "Hartree–Fock": 7309.8, "MP2": 7312.0, "CCSD(T)": 7311.9, "ZBL": 8068.9, "Kr–C": 7427.2, "Molière": 8352.6}, {"distance_Å": 0.4, "r²SCAN": 4916.8, "LDA": 4904.7, "PBE0": 4913.9, "ωB97M-V": 4917.2, "Hartree–Fock": 4915.9, "ZBL": 5577.7, "Kr–C": 5098.8, "Molière": 5995.5}, {"distance_Å": 0.45, "r²SCAN": 3418.3, "LDA": 3408.2, "PBE0": 3416.3, "ωB97M-V": 3419.2, "Hartree–Fock": 3418.8, "ZBL": 3964.0, "Kr–C": 3593.7, "Molière": 4396.7}, {"distance_Å": 0.5, "r²SCAN": 2443.5, "LDA": 2435.4, "PBE0": 2442.1, "ωB97M-V": 2444.9, "Hartree–Fock": 2445.0, "ZBL": 2881.3, "Kr–C": 2588.7, "Molière": 3275.3}, {"distance_Å": 0.6, "r²SCAN": 1305.5, "LDA": 1299.7, "PBE0": 1305.1, "ωB97M-V": 1307.6, "Hartree–Fock": 1309.1, "ZBL": 1604.2, "Kr–C": 1415.1, "Molière": 1879.3}, {"distance_Å": 0.7, "r²SCAN": 705.1, "LDA": 700.9, "PBE0": 705.3, "ωB97M-V": 707.3, "Hartree–Fock": 708.6, "MP2": 704.9, "CCSD(T)": 706.4, "ZBL": 941.4, "Kr–C": 815.7, "Molière": 1112.2}, {"distance_Å": 0.8, "r²SCAN": 390.5, "LDA": 387.4, "PBE0": 390.9, "ωB97M-V": 392.3, "Hartree–Fock": 394.1, "MP2": 388.8, "CCSD(T)": 390.1, "ZBL": 574.5, "Kr–C": 488.7, "Molière": 672.6}, {"distance_Å": 0.9, "r²SCAN": 224.0, "LDA": 221.4, "PBE0": 224.5, "ωB97M-V": 225.6, "Hartree–Fock": 228.2, "MP2": 222.0, "CCSD(T)": 223.6, "ZBL": 361.5, "Kr–C": 301.1, "Molière": 413.3}, {"distance_Å": 1.0, "r²SCAN": 131.4, "LDA": 129.0, "PBE0": 132.1, "ωB97M-V": 133.0, "Hartree–Fock": 136.4, "MP2": 129.3, "CCSD(T)": 131.2, "ZBL": 233.4, "Kr–C": 189.5, "Molière": 257.2}, {"distance_Å": 1.1, "r²SCAN": 77.4, "LDA": 75.06, "PBE0": 78.14, "ωB97M-V": 78.95, "Hartree–Fock": 83.23, "MP2": 75.18, "CCSD(T)": 77.48, "ZBL": 154.1, "Kr–C": 121.1, "Molière": 161.6}, {"distance_Å": 1.2, "r²SCAN": 45.09, "LDA": 42.67, "PBE0": 45.86, "ωB97M-V": 46.66, "Hartree–Fock": 51.71, "MP2": 42.73, "CCSD(T)": 45.43, "ZBL": 103.8, "Kr–C": 78.31, "Molière": 102.4}, {"distance_Å": 1.3, "r²SCAN": 25.67, "LDA": 23.21, "PBE0": 26.39, "ωB97M-V": 27.14, "Hartree–Fock": 32.94, "MP2": 23.04, "CCSD(T)": 26.04, "ZBL": 71.21, "Kr–C": 51.12, "Molière": 65.38}, {"distance_Å": 1.4, "r²SCAN": 13.88, "LDA": 11.51, "PBE0": 14.69, "ωB97M-V": 15.41, "Hartree–Fock": 21.71, "MP2": 11.23, "CCSD(T)": 14.37, "ZBL": 49.65, "Kr–C": 33.63, "Molière": 41.97}, {"distance_Å": 1.5, "r²SCAN": 6.836, "LDA": 4.544, "PBE0": 7.708, "ωB97M-V": 8.419, "Hartree–Fock": 15.0, "MP2": 4.257, "CCSD(T)": 7.419, "ZBL": 35.15, "Kr–C": 22.25, "Molière": 27.09}, {"distance_Å": 1.6, "r²SCAN": 2.617, "LDA": 0.404, "PBE0": 3.54, "ωB97M-V": 4.256, "Hartree–Fock": 10.91, "MP2": 1.143, "CCSD(T)": 3.479, "ZBL": 25.22, "Kr–C": 14.8, "Molière": 17.56}, {"distance_Å": 1.8, "r²SCAN": -1.392, "LDA": -3.463, "PBE0": -0.43, "ωB97M-V": 0.305, "Hartree–Fock": 6.021, "MP2": -3.833, "CCSD(T)": -0.73, "ZBL": 13.46, "Kr–C": 6.632, "Molière": 7.46}, {"distance_Å": 2.0, "r²SCAN": -2.643, "LDA": -4.579, "PBE0": -1.717, "ωB97M-V": -1.0, "Hartree–Fock": 2.985, "MP2": -4.745, "CCSD(T)": -1.716, "ZBL": 7.472, "Kr–C": 3.01, "Molière": 3.209}], "closest_approach": {"about": "The turning point of a head-on collision with that energy in the centre-of-mass frame, by interpolating each method's energies.", "values": [{"energy_eV": 1, "distance_Å": {"r²SCAN": 1.658, "LDA": 1.581, "PBE0": 1.701, "ωB97M-V": 1.744, "MP2": 1.605, "CCSD(T)": 1.687, "ZBL": 2.758, "Kr–C": 2.283, "Molière": 2.28}, "formulas'_errors_in_%_of_r²SCAN's_distance": {"ZBL": 66.4, "Kr–C": 37.8, "Molière": 37.6}, "of_the_methods_but_Hartree–Fock": {"spread_in_%_of_r²SCAN's_distance": 9.8, "against_ZBL": "all stop the atoms closer together"}}, {"energy_eV": 3, "distance_Å": {"r²SCAN": 1.588, "LDA": 1.531, "PBE0": 1.618, "ωB97M-V": 1.644, "Hartree–Fock": 1.999, "MP2": 1.535, "CCSD(T)": 1.615, "ZBL": 2.331, "Kr–C": 2.001, "Molière": 2.016}, "formulas'_errors_in_%_of_r²SCAN's_distance": {"ZBL": 46.8, "Kr–C": 26.0, "Molière": 26.9}, "of_the_methods_but_Hartree–Fock": {"spread_in_%_of_r²SCAN's_distance": 7.1, "against_ZBL": "all stop the atoms closer together"}}, {"energy_eV": 10, "distance_Å": {"r²SCAN": 1.449, "LDA": 1.418, "PBE0": 1.461, "ωB97M-V": 1.472, "Hartree–Fock": 1.629, "MP2": 1.414, "CCSD(T)": 1.456, "ZBL": 1.9, "Kr–C": 1.697, "Molière": 1.731}, "formulas'_errors_in_%_of_r²SCAN's_distance": {"ZBL": 31.1, "Kr–C": 17.2, "Molière": 19.5}, "of_the_methods_but_Hartree–Fock": {"spread_in_%_of_r²SCAN's_distance": 4.0, "against_ZBL": "all stop the atoms closer together"}}, {"energy_eV": 30, "distance_Å": {"r²SCAN": 1.273, "LDA": 1.259, "PBE0": 1.277, "ωB97M-V": 1.282, "Hartree–Fock": 1.322, "MP2": 1.259, "CCSD(T)": 1.275, "ZBL": 1.547, "Kr–C": 1.428, "Molière": 1.477}, "formulas'_errors_in_%_of_r²SCAN's_distance": {"ZBL": 21.5, "Kr–C": 12.1, "Molière": 16.0}, "of_the_methods_but_Hartree–Fock": {"spread_in_%_of_r²SCAN's_distance": 1.8, "against_ZBL": "all stop the atoms closer together"}}, {"energy_eV": 100, "distance_Å": {"r²SCAN": 1.052, "LDA": 1.047, "PBE0": 1.053, "ωB97M-V": 1.055, "Hartree–Fock": 1.062, "MP2": 1.048, "CCSD(T)": 1.052, "ZBL": 1.21, "Kr–C": 1.144, "Molière": 1.205}, "formulas'_errors_in_%_of_r²SCAN's_distance": {"ZBL": 15.0, "Kr–C": 8.7, "Molière": 14.6}, "of_the_methods_but_Hartree–Fock": {"spread_in_%_of_r²SCAN's_distance": 0.7, "against_ZBL": "all stop the atoms closer together"}}, {"energy_eV": 300, "distance_Å": {"r²SCAN": 0.847, "LDA": 0.845, "PBE0": 0.847, "ωB97M-V": 0.848, "Hartree–Fock": 0.849, "MP2": 0.846, "CCSD(T)": 0.847, "ZBL": 0.942, "Kr–C": 0.901, "Molière": 0.967}, "formulas'_errors_in_%_of_r²SCAN's_distance": {"ZBL": 11.2, "Kr–C": 6.4, "Molière": 14.2}, "of_the_methods_but_Hartree–Fock": {"spread_in_%_of_r²SCAN's_distance": 0.3, "against_ZBL": "all stop the atoms closer together"}}, {"energy_eV": 1000, "distance_Å": {"r²SCAN": 0.643, "LDA": 0.642, "PBE0": 0.643, "ωB97M-V": 0.643, "Hartree–Fock": 0.644, "ZBL": 0.688, "Kr–C": 0.662, "Molière": 0.721}, "formulas'_errors_in_%_of_r²SCAN's_distance": {"ZBL": 7.0, "Kr–C": 3.0, "Molière": 12.1}, "of_the_methods_but_Hartree–Fock": {"spread_in_%_of_r²SCAN's_distance": 0.2, "against_ZBL": "all stop the atoms closer together"}}, {"energy_eV": 3000, "distance_Å": {"r²SCAN": 0.4691, "LDA": 0.4686, "PBE0": 0.469, "ωB97M-V": 0.4691, "Hartree–Fock": 0.4691, "ZBL": 0.4935, "Kr–C": 0.4771, "Molière": 0.515}, "formulas'_errors_in_%_of_r²SCAN's_distance": {"ZBL": 5.2, "Kr–C": 1.7, "Molière": 9.9}, "of_the_methods_but_Hartree–Fock": {"spread_in_%_of_r²SCAN's_distance": 0.1, "against_ZBL": "all stop the atoms closer together"}}]}, "momentum_transfer_cross_section": {"about": "The classical scattering integral of 1 − cos θ over the impact area, at that energy in the centre-of-mass frame, by our own quadrature. A calculated curve counts only where it's positive, so the pair's attraction is left out. The nuclear stopping is the energy that the moving atom loses to one at rest, integrated over the impact area, and so is that area times half its loss in a head-on collision. It's for the elements' mean masses, and leaves out electronic stopping.", "values": [{"energy_eV": 100, "area_Å²": {"r²SCAN": 3.94, "LDA": 3.91, "PBE0": 3.95, "ωB97M-V": 3.96, "MP2": 3.91, "CCSD(T)": 3.94, "ZBL": 5.32, "Kr–C": 4.7, "Molière": 5.15}, "formulas'_errors_in_%_of_r²SCAN's_area": {"ZBL": 34.9, "Kr–C": 19.2, "Molière": 30.6}, "nuclear_stopping": {"Ni on Ta": {"energy_in_the_laboratory_eV": 132, "eV_Å²": {"r²SCAN": 193.0, "ZBL": 261.0}}, "Ta on Ni": {"energy_in_the_laboratory_eV": 408, "eV_Å²": {"r²SCAN": 596.0, "ZBL": 804.0}}}}, {"energy_eV": 300, "area_Å²": {"r²SCAN": 2.62, "LDA": 2.61, "PBE0": 2.62, "ωB97M-V": 2.63, "MP2": 2.62, "CCSD(T)": 2.62, "ZBL": 3.3, "Kr–C": 3.0, "Molière": 3.41}, "formulas'_errors_in_%_of_r²SCAN's_area": {"ZBL": 25.7, "Kr–C": 14.5, "Molière": 30.1}, "nuclear_stopping": {"Ni on Ta": {"energy_in_the_laboratory_eV": 397, "eV_Å²": {"r²SCAN": 385.0, "ZBL": 484.0}}, "Ta on Ni": {"energy_in_the_laboratory_eV": 1225, "eV_Å²": {"r²SCAN": 1190.0, "ZBL": 1490.0}}}}, {"energy_eV": 1000, "area_Å²": {"r²SCAN": 1.55, "LDA": 1.55, "PBE0": 1.55, "ωB97M-V": 1.55, "ZBL": 1.82, "Kr–C": 1.68, "Molière": 1.98}, "formulas'_errors_in_%_of_r²SCAN's_area": {"ZBL": 17.5, "Kr–C": 8.5, "Molière": 27.8}, "nuclear_stopping": {"Ni on Ta": {"energy_in_the_laboratory_eV": 1324, "eV_Å²": {"r²SCAN": 759.0, "ZBL": 892.0}}, "Ta on Ni": {"energy_in_the_laboratory_eV": 4083, "eV_Å²": {"r²SCAN": 2340.0, "ZBL": 2750.0}}}}, {"energy_eV": 3000, "area_Å²": {"r²SCAN": 0.873, "LDA": 0.872, "PBE0": 0.873, "ωB97M-V": 0.874, "ZBL": 0.974, "Kr–C": 0.908, "Molière": 1.07}, "formulas'_errors_in_%_of_r²SCAN's_area": {"ZBL": 11.6, "Kr–C": 4.0, "Molière": 23.0}, "nuclear_stopping": {"Ni on Ta": {"energy_in_the_laboratory_eV": 3973, "eV_Å²": {"r²SCAN": 1280.0, "ZBL": 1430.0}}, "Ta on Ni": {"energy_in_the_laboratory_eV": 12249, "eV_Å²": {"r²SCAN": 3960.0, "ZBL": 4410.0}}}}]}, "electronic_states": {"about": "In r²SCAN. The screening is the energy as a share of the bare nuclei's repulsion. The spin is the excess of electrons with one spin over those with the other, or 2S. Where S² is well over S(S + 1), the determinant mixes several spin states, and its spin needn't be the true ground state's. Other methods' spins are given where their lowest configuration's differs. A dipole is positive if the second atom's end is. The next configuration's energy is over the lowest's, and is given only where one that was run lies within 1 eV. It has to differ in its numbers of σ, π, δ or φ electrons, or of doubly filled orbitals.", "values": [{"distance_Å": 0.35, "screening": 0.0869, "electrons": "35 σ, 42 π, 20 δ, 4 φ", "spin": 3, "S²": 3.76, "highest_filled_level_eV": -6.82, "dipole_D": -0.09, "starts_tried": 14}, {"distance_Å": 0.4, "screening": 0.0668, "electrons": "36 σ, 42 π, 19 δ, 4 φ", "spin": 3, "S²": 3.84, "highest_filled_level_eV": -6.59, "dipole_D": 0.52, "spin_in_other_methods": {"LDA": 1, "ωB97M-V": 1}, "next_configuration_eV": 0.32, "starts_tried": 22}, {"distance_Å": 0.45, "screening": 0.0523, "electrons": "36 σ, 42 π, 19 δ, 4 φ", "spin": 3, "S²": 3.76, "highest_filled_level_eV": -5.54, "dipole_D": 0.65, "spin_in_other_methods": {"LDA": 1, "ωB97M-V": 1}, "next_configuration_eV": 0.22, "starts_tried": 21}, {"distance_Å": 0.5, "screening": 0.0415, "electrons": "36 σ, 42 π, 19 δ, 4 φ", "spin": 3, "S²": 3.76, "highest_filled_level_eV": -4.76, "dipole_D": 0.6, "next_configuration_eV": 0.77, "starts_tried": 22}, {"distance_Å": 0.6, "screening": 0.0266, "electrons": "37 σ, 42 π, 18 δ, 4 φ", "spin": 5, "S²": 8.75, "highest_filled_level_eV": -4.32, "dipole_D": 4.43, "starts_tried": 21}, {"distance_Å": 0.7, "screening": 0.0168, "electrons": "37 σ, 42 π, 18 δ, 4 φ", "spin": 5, "S²": 8.75, "highest_filled_level_eV": -3.86, "dipole_D": 3.48, "spin_in_other_methods": {"LDA": 3}, "next_configuration_eV": 0.33, "starts_tried": 24}, {"distance_Å": 0.8, "screening": 0.0106, "electrons": "38 σ, 42 π, 17 δ, 4 φ", "spin": 3, "S²": 3.78, "highest_filled_level_eV": -4.66, "dipole_D": 2.68, "next_configuration_eV": 0.4, "starts_tried": 27}, {"distance_Å": 0.9, "screening": 0.00685, "electrons": "38 σ, 42 π, 17 δ, 4 φ", "spin": 3, "S²": 3.79, "highest_filled_level_eV": -4.5, "dipole_D": 2.74, "next_configuration_eV": 0.46, "starts_tried": 25}, {"distance_Å": 1.0, "screening": 0.00447, "electrons": "38 σ, 42 π, 17 δ, 4 φ", "spin": 3, "S²": 3.82, "highest_filled_level_eV": -4.4, "dipole_D": 2.65, "next_configuration_eV": 0.39, "starts_tried": 25}, {"distance_Å": 1.1, "screening": 0.00289, "electrons": "38 σ, 42 π, 17 δ, 4 φ", "spin": 3, "S²": 3.87, "highest_filled_level_eV": -4.28, "dipole_D": 2.52, "next_configuration_eV": 0.25, "starts_tried": 27}, {"distance_Å": 1.2, "screening": 0.00184, "electrons": "38 σ, 42 π, 17 δ, 4 φ", "spin": 3, "S²": 3.89, "highest_filled_level_eV": -4.11, "dipole_D": 2.46, "next_configuration_eV": 0.1, "starts_tried": 57}, {"distance_Å": 1.3, "screening": 0.00113, "electrons": "39 σ, 40 π, 18 δ, 4 φ", "spin": 3, "S²": 3.77, "highest_filled_level_eV": -3.87, "dipole_D": 1.22, "spin_in_other_methods": {"Hartree–Fock": 1}, "next_configuration_eV": 0.01, "starts_tried": 48}, {"distance_Å": 1.4, "screening": 0.00066, "electrons": "39 σ, 40 π, 18 δ, 4 φ", "spin": 3, "S²": 3.77, "highest_filled_level_eV": -3.89, "dipole_D": 1.28, "next_configuration_eV": 0.13, "starts_tried": 47}, {"distance_Å": 1.5, "screening": 0.000348, "electrons": "39 σ, 40 π, 18 δ, 4 φ", "spin": 3, "S²": 3.78, "highest_filled_level_eV": -3.8, "dipole_D": 1.33, "next_configuration_eV": 0.18, "starts_tried": 42}, {"distance_Å": 1.6, "screening": 0.000142, "electrons": "39 σ, 40 π, 18 δ, 4 φ", "spin": 3, "S²": 3.78, "highest_filled_level_eV": -3.71, "dipole_D": 1.36, "spin_in_other_methods": {"Hartree–Fock": 1}, "next_configuration_eV": 0.18, "starts_tried": 41}, {"distance_Å": 1.8, "screening": -8.51e-05, "electrons": "39 σ, 40 π, 18 δ, 4 φ", "spin": 3, "S²": 3.79, "highest_filled_level_eV": -3.56, "dipole_D": 1.39, "next_configuration_eV": 0.13, "starts_tried": 40}, {"distance_Å": 2.0, "screening": -0.00018, "electrons": "39 σ, 40 π, 18 δ, 4 φ", "spin": 3, "S²": 3.8, "highest_filled_level_eV": -3.51, "dipole_D": 1.36, "spin_in_other_methods": {"Hartree–Fock": 1}, "next_configuration_eV": 0.12, "starts_tried": 39}]}, "convergence_with_the_basis": [{"distance_Å": 0.45, "r²SCAN_eV": {"double_zeta": 3463.4, "triple_zeta": 3418.3, "quadruple_zeta": 3413.6}, "triple_over_quadruple_in_%": 0.1}, {"distance_Å": 0.9, "r²SCAN_eV": {"double_zeta": 228.2, "triple_zeta": 224.0, "quadruple_zeta": 223.4}, "triple_over_quadruple_in_%": 0.3}, {"distance_Å": 1.3, "r²SCAN_eV": {"double_zeta": 26.21, "triple_zeta": 25.67, "quadruple_zeta": 25.44}, "triple_over_quadruple_in_%": 0.9}, {"distance_Å": 1.6, "r²SCAN_eV": {"double_zeta": 2.806, "triple_zeta": 2.617, "quadruple_zeta": 2.567}, "triple_over_quadruple_in_%": 2.0}], "against_VASP": {"about": "How close VASP's PAW files can come. These are other runs than those above: r²SCAN without spin and with Fermi smearing of 0.3 eV, for the pair and its atoms, so that both codes treat spin and occupations alike. The values are free energies. VASP had its PBE-made files, a cubic box of 11 Å and the stated cutoff. Its error is against PySCF with all electrons, and includes those of its frozen cores, its overlapping spheres, its cutoff and its box, and that of PySCF's basis. The box's reached 3.5% in tests with Cs, at 3 eV. VASP's error is given as a percentage only where the all-electron repulsion is over 3 eV. A null is a run that didn't converge or finish, as VASP's may not where its spheres overlap far.", "values": [{"distance_Å": 1.0, "all_electrons_eV": 130.4, "VASP_eV": {"Ni and Ta at 400 eV": 44.96, "Ni_pv and Ta_pv at 400 eV": 184.4, "Ni_sv_GW and Ta_sv_GW at 900 eV": 149.8}, "error_in_%": {"Ni and Ta at 400 eV": -65.5, "Ni_pv and Ta_pv at 400 eV": 41.5, "Ni_sv_GW and Ta_sv_GW at 900 eV": 14.9}}, {"distance_Å": 1.1, "all_electrons_eV": 76.21, "VASP_eV": {"Ni and Ta at 400 eV": 26.08, "Ni_pv and Ta_pv at 400 eV": 111.8, "Ni_sv_GW and Ta_sv_GW at 900 eV": 84.81}, "error_in_%": {"Ni and Ta at 400 eV": -65.8, "Ni_pv and Ta_pv at 400 eV": 46.7, "Ni_sv_GW and Ta_sv_GW at 900 eV": 11.3}}, {"distance_Å": 1.2, "all_electrons_eV": 43.77, "VASP_eV": {"Ni and Ta at 400 eV": 14.96, "Ni_pv and Ta_pv at 400 eV": 63.81, "Ni_sv_GW and Ta_sv_GW at 900 eV": 46.86}, "error_in_%": {"Ni and Ta at 400 eV": -65.8, "Ni_pv and Ta_pv at 400 eV": 45.8, "Ni_sv_GW and Ta_sv_GW at 900 eV": 7.1}}, {"distance_Å": 1.3, "all_electrons_eV": 24.26, "VASP_eV": {"Ni and Ta at 400 eV": 8.074, "Ni_pv and Ta_pv at 400 eV": 34.19, "Ni_sv_GW and Ta_sv_GW at 900 eV": 25.16}, "error_in_%": {"Ni and Ta at 400 eV": -66.7, "Ni_pv and Ta_pv at 400 eV": 40.9, "Ni_sv_GW and Ta_sv_GW at 900 eV": 3.7}}, {"distance_Å": 1.4, "all_electrons_eV": 12.59, "VASP_eV": {"Ni and Ta at 400 eV": 3.523, "Ni_pv and Ta_pv at 400 eV": 17.07, "Ni_sv_GW and Ta_sv_GW at 900 eV": 12.81}, "error_in_%": {"Ni and Ta at 400 eV": -72.0, "Ni_pv and Ta_pv at 400 eV": 35.6, "Ni_sv_GW and Ta_sv_GW at 900 eV": 1.7}}, {"distance_Å": 1.5, "all_electrons_eV": 5.628, "VASP_eV": {"Ni and Ta at 400 eV": 0.57, "Ni_pv and Ta_pv at 400 eV": 7.562, "Ni_sv_GW and Ta_sv_GW at 900 eV": 5.701}, "error_in_%": {"Ni and Ta at 400 eV": -89.9, "Ni_pv and Ta_pv at 400 eV": 34.4, "Ni_sv_GW and Ta_sv_GW at 900 eV": 1.3}}, {"distance_Å": 1.6, "all_electrons_eV": 1.463, "VASP_eV": {"Ni and Ta at 400 eV": -1.284, "Ni_pv and Ta_pv at 400 eV": 2.329, "Ni_sv_GW and Ta_sv_GW at 900 eV": 1.514}}, {"distance_Å": 1.8, "all_electrons_eV": -2.492, "VASP_eV": {"Ni and Ta at 400 eV": -3.21, "Ni_pv and Ta_pv at 400 eV": -2.259, "Ni_sv_GW and Ta_sv_GW at 900 eV": -2.457}}, {"distance_Å": 2.0, "all_electrons_eV": -3.706, "VASP_eV": {"Ni and Ta at 400 eV": -3.838, "Ni_pv and Ta_pv at 400 eV": -3.618, "Ni_sv_GW and Ta_sv_GW at 900 eV": -3.675}}, {"distance_Å": 2.2, "all_electrons_eV": -3.756, "VASP_eV": {"Ni and Ta at 400 eV": -3.742, "Ni_pv and Ta_pv at 400 eV": -3.707, "Ni_sv_GW and Ta_sv_GW at 900 eV": -3.72}}, {"distance_Å": 2.4, "all_electrons_eV": -3.339, "VASP_eV": {"Ni and Ta at 400 eV": -3.291, "Ni_pv and Ta_pv at 400 eV": -3.298, "Ni_sv_GW and Ta_sv_GW at 900 eV": -3.301}}]}, "notes_on_the_results": {"doubts": ["The free Ni atom was run several times, for different pairs, and ended in determinants within 0.001 eV of each other, which differ in how its open shell is filled. Their highest filled levels run from -5.02 to -4.99 eV, so that level is unsure by 0.6%.", "At 0.8, 0.9, 1, 1.1, 1.2 Å a coupled-cluster amplitude is over 0.25, so one determinant describes the pair poorly, and MP2 and CCSD(T) are less sure there.", "At 1.3, 1.4, 1.5, 1.6, 1.8, 2 Å MP2 is over 1.5 eV and over 10% from CCSD(T), so its second order isn't enough there."]}, "run_times": ["a free atom's levels in PySCF, in r²SCAN and then Hartree–Fock, to choose its frozen core, 2 runs (1 atoms): 14 to 37 s each on 16 vCPUs (AMD EPYC).", "all-electron runs of a free atom in PySCF: a search of its configurations in r²SCAN, and then LDA, PBE0, ωB97M-V, Hartree–Fock, MP2 and CCSD(T), 2 runs (1 atoms): 80 to 388 s each on 16 vCPUs (AMD EPYC, Intel Xeon).", "all-electron runs of the pair at each distance in PySCF: a search of its configurations in r²SCAN, and then LDA, PBE0, ωB97M-V, Hartree–Fock, MP2 and CCSD(T) (2 atoms): 17,273 s on 32 vCPUs (AMD EPYC).", "a search of the pair's configurations, in all-electron Hartree–Fock in PySCF (2 atoms): 4,337 s on 32 vCPUs (AMD EPYC).", "all-electron runs of a free atom in PySCF, from each high-spin filling of its s and d orbitals: r²SCAN, LDA, PBE0, ωB97M-V, Hartree–Fock, MP2 and CCSD(T), 2 runs (1 atoms): 100 to 281 s each on 16 vCPUs (AMD EPYC, Intel Xeon).", "all-electron r²SCAN single points without spin in PySCF, of the pair and its atoms (2 atoms): 374 s on 16 vCPUs (AMD EPYC)."]}